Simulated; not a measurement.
{"property": "how strain changes a hop's barrier", "host": "β-Ga2O3", "formula": "Ga2O3", "defect": "an interstitial C", "symbol": "C_i", "method": "Plane-wave PAW DFT, in a supercell of 170 sites with one k-point away from Γ, Gaussian smearing of 0.01 eV and no symmetry, at 0 K and without vibrations, dispersion or spin–orbit coupling. The starts are the lowest form and the highest saddle of the lowest path for long-range travel that a search with elastic bands had found in r²SCAN, without strain and with an older build. r²SCAN relaxed the atoms to 0.005 eV/Å without strain, and to 0.01 at each strain of the series. The saddle, to twice those forces, came from a minimum-mode search that tested its curvature and order once but not its ends, and was mostly followed by relaxations across that mode and our own Newton steps along it. HSE06 and PBEsol each moved the atoms again, without strain. Each method has its own lattice and elastic constants, and its cutoff's middle is 570 eV in r²SCAN, 510 eV in HSE06 and 510 eV in PBEsol. Each relaxed cell was searched for lower electronic states. A strained one starts from the unstrained structure and magnetic order, so another form may come lower under strain. Dipoles come from the stress less the perfect supercell's, averaged over the defect's own symmetry. Charged formation energies have Kumagai and Oba's correction, with r²SCAN's static permittivity and its slope in the strain. Their dipoles take the band edge's own slope, in place of the program's estimated offset. A barrier is a plain difference of energies.", "known_error": "This kind missed its check against measurements. The main methods missed five measured migration volumes, all small, by 93% of their mean size on average. Only one was in a host with a gap, germanium, where r²SCAN has the right sign but over twice the size. No saddle's anisotropy was checked. A migration volume can depend on the supercell's size, mostly in oxides and Ge. In r²SCAN a larger supercell changed 13 of 77 migration volumes by over 10% and 0.5 Å³, with a median of 19% among those. Ten of them were among the 32 in oxides, and two among the five in Ge.", "definitions": "Strain and stress are positive in tension. The conventional cell's a lies along x and its b in the plane of x and y, and tensors are listed as xx, yy, zz, yz, xz and xy. The elastic dipole is minus the formation energy's slope in the strain, with the atoms' chemical potentials fixed. The relaxation volume is that energy's slope in the pressure, where 1 Å³ is 6.24 meV/GPa. It's the crystal's change of volume at a fixed number of sites. An atom's listed neighbours are only its nearest, and may leave out bonds that are over about a tenth longer. A charged defect's values depend on where its electrons go, and have the Fermi level tied to the valence band's top unless they name the conduction band. Where a strain splits either edge, dipoles and slopes take its mean. The barrier is the saddle's energy over the lowest form's, which needn't lie beside it, and leaves out the defect's formation. The migration dipole is the saddle's less the mean over the lowest form's orientations, and a positive migration volume means that pressure raises the barrier. Under biaxial strain the crystal is a film on the named plane with a free face, and under uniaxial stress a bar along the named direction with free sides, both by linear elasticity.", "notes": ["Another saddle on the path lay within 0.15 eV of this one, and could become the highest under strain.", "Another form lay within 0.15 eV of the lowest, and could fall below it under strain.", "This charge needn't be the stable one at a given Fermi level.", "Without strain, one such path runs only along one line, or any equivalent one, and the search found none as low that spreads further."], "host_crystal": {"space_group": "C2/m", "a_b_c_Å": {"r²SCAN": [12.256, 3.04, 5.809], "HSE06": [12.279, 3.042, 5.808], "PBEsol": [12.279, 3.047, 5.81]}, "β_in_r²SCAN_degrees": 103.8, "volume_per_atom_Å3": {"r²SCAN": 10.51, "HSE06": 10.53, "PBEsol": 10.56}, "bulk_modulus_GPa": {"r²SCAN": 181, "HSE06": 181, "PBEsol": 168}, "elastic_constants_in_r²SCAN_GPa": {"C11": 243, "C12": 126, "C13": 138, "C15": -20, "C22": 355, "C23": 84, "C25": 13, "C33": 355, "C35": 9, "C44": 55, "C46": 19, "C55": 74, "C66": 99}, "band_gap_eV": {"r²SCAN": 3.02, "HSE06": 4.19, "PBEsol": 2.23}, "gap_under_pressure_meV_per_GPa": {"r²SCAN": 45.0, "HSE06": 46.3, "PBEsol": 45.6}}, "lowest_form": {"charge": 4, "net_spin_μB": 0, "structure_in_r²SCAN": {"point_group_within_0.1_Å": "1", "in_words": "One C lies between the sites, with 3 O at 1.26 to 1.31 Å. One Ga lies between the sites, with 4 O at 1.78 to 1.97 Å. One O has 1 C at 1.29 Å and 1 Ga at 1.98 Å, and lies 0.52 Å from a site of O, which in the perfect crystal has 3 neighbours at a mean 1.91 Å. A site of Ga, which in the perfect crystal has 4 neighbours at a mean 1.84 Å, is empty, with 2 O at 1.50 to 1.60 Å and 2 O at 1.92 to 1.98 Å from its middle. The host's other largest moves are O by 0.67 Å, O by 0.44 Å, Ga by 0.37 Å and Ga by 0.31 Å.", "nearest_atoms_Å": ["O 1.82 -0.76 0.38", "C 0.75 -0.10 0.08", "Ga -1.80 0.42 -0.01", "O 0.57 0.26 -1.11", "O -0.15 0.17 1.00", "O -1.82 2.01 -0.82", "O -1.85 -1.18 -0.82", "O -3.76 0.43 0.11", "Ga 2.65 -1.04 2.15", "Ga 2.73 0.60 -1.26"]}, "Bader_charges_and_volumes_in_r²SCAN": "C +2.36 e and 2.6 Å³; Ga +1.97 e and 7.5 Å³; O -1.30 e and 11.9 Å³; the perfect host's Ga +1.99 e and 7.7 Å³; the perfect host's O -1.33 e and 12.4 Å³", "elastic_dipole_eV": {"r²SCAN": [11.1, 21.3, 17.3, 0.2, 2.2, 3.9], "HSE06": [12.1, 23.2, 18.0, 0.5, 2.6, 4.0], "PBEsol": [10.1, 19.3, 16.6, 0.1, 2.1, 3.5]}, "relaxation_volume_Å3": {"r²SCAN": 14.0, "HSE06": 15.0, "PBEsol": 13.8}, "relaxation_volume_with_the_Fermi_level_at_the_conduction_band_Å3": {"r²SCAN": 42.8, "HSE06": 44.7, "PBEsol": 43.0}}, "saddle": {"charge": 4, "net_spin_μB": 0, "structure_in_r²SCAN": {"point_group_within_0.1_Å": "1", "in_words": "One C lies between the sites, with 3 O at 1.30 to 1.39 Å. One Ga lies between the sites, with 2 O at 1.77 to 1.79 Å and 2 O at 1.99 to 2.10 Å. One O lies between the sites, with 1 C at 1.30 Å. A site of Ga, which in the perfect crystal has 4 neighbours at a mean 1.84 Å, is empty, with 1 O at 1.74 Å, 1 O at 1.93 Å and 1 O at 2.09 Å from its middle. A site of O, which in the perfect crystal has 4 neighbours at a mean 2.01 Å, is empty, with 3 Ga at 2.17 to 2.27 Å from its middle. The host's other largest moves are O by 0.73 Å, O by 0.59 Å, Ga by 0.35 Å and O by 0.32 Å.", "nearest_atoms_Å": ["Ga 1.46 -0.24 -0.44", "C -0.80 0.57 -0.89", "O -0.52 0.24 0.33", "O -2.09 0.82 -1.07", "O -0.01 -0.15 -1.77", "O 1.63 -1.88 0.22", "O 1.79 1.37 0.27", "O -0.15 2.19 -1.56", "O 3.54 -0.29 -0.70", "Ga -2.81 -0.40 0.52", "Ga -0.89 1.38 2.66", "Ga -0.91 -1.93 2.70", "Ga -2.86 1.18 -2.80"]}, "Bader_charges_and_volumes_in_r²SCAN": "C +2.13 e and 2.6 Å³; Ga +1.97 e and 7.7 Å³; O -1.29 e and 12.1 Å³", "elastic_dipole_eV": {"r²SCAN": [9.5, 22.0, 16.8, 1.1, 5.2, 2.7], "HSE06": [10.3, 23.0, 17.5, 1.1, 5.5, 2.7], "PBEsol": [8.7, 20.1, 16.1, 0.9, 4.7, 2.5]}, "relaxation_volume_Å3": {"r²SCAN": 13.5, "HSE06": 14.3, "PBEsol": 13.4}, "relaxation_volume_with_the_Fermi_level_at_the_conduction_band_Å3": {"r²SCAN": 42.3, "HSE06": 43.9, "PBEsol": 42.6}}, "hop": {"largest_moves_between_its_ends": "O by (0.4, 0.7, -0.6) Å", "barrier_eV": {"r²SCAN": 1.42, "HSE06": 1.44, "PBEsol": 1.24}, "migration_dipole_eV": {"r²SCAN": [-1.6, 0.7, -0.4, 1.1, 3.0, 2.7], "HSE06": [-1.8, -0.1, -0.4, 1.1, 2.9, 2.7], "PBEsol": [-1.3, 0.9, -0.4, 0.9, 2.6, 2.5]}, "migration_volume_Å3": {"r²SCAN": -0.4, "HSE06": -0.7, "PBEsol": -0.3}, "slopes_of_the_barrier": {"meV_per_%_of_biaxial_strain": {"(0 0 1)": {"r²SCAN": 2, "HSE06": 13, "PBEsol": -2}}, "meV_per_%_of_strain_under_uniaxial_stress": {"[1 0 0]": {"r²SCAN": 6, "HSE06": 6, "PBEsol": 6}}}, "classical_rates_with_an_assumed_prefactor_of_1e13_per_s": {"at_400_°C": {"log10_of_hops_per_s": {"r²SCAN": 2.3, "HSE06": 2.2, "PBEsol": 3.7}, "factor_at_1_GPa_of_pressure": {"r²SCAN": 1.0, "HSE06": 1.1, "PBEsol": 1.0}, "range_of_the_methods_in_decades": 1.5}, "at_1000_°C": {"log10_of_hops_per_s": {"r²SCAN": 7.4, "HSE06": 7.3, "PBEsol": 8.1}, "factor_at_1_GPa_of_pressure": {"r²SCAN": 1.0, "HSE06": 1.0, "PBEsol": 1.0}, "range_of_the_methods_in_decades": 0.8}}}, "agreement_of_the_methods": "Each of the defect's volumes and slopes has 3 methods. Of the 6 that aren't close to zero, they differ on the sign of 1 (the biaxial slope for the barrier on (0 0 1)), and their range is a median 7% of the largest size.", "series_in_r²SCAN": {"hydrostatic_pressure": {"volume_change_%": [-1.5, 0.0, 1.5], "pressure_GPa": [2.8, 0.0, -2.63], "lowest_form": {"mean_distance_from_C_to_its_3_nearest_O_Å": [1.287, 1.287, 1.288]}, "saddle": {"mean_distance_from_C_to_its_3_nearest_O_Å": [1.335, 1.336, 1.337]}, "barrier_eV": [1.42, 1.425, 1.434]}, "biaxial_strain_on_(0 0 1)": {"strain_%": [-2.0, -1.0, 0.0, 1.0, 2.0], "stress_GPa": [-6.97, -3.54, 0.0, 3.55, 7.05], "volume_change_per_unit_strain": 1.37, "lowest_form": {"mean_distance_from_C_to_its_3_nearest_O_Å": [1.287, 1.287, 1.287, 1.287, 1.288]}, "saddle": {"mean_distance_from_C_to_its_3_nearest_O_Å": [1.337, 1.336, 1.336, 1.336, 1.337]}, "barrier_eV": [1.452, 1.43, 1.425, 1.432, 1.443]}, "uniaxial_stress_along_[1 0 0]": {"strain_%": [-1.0, 0.0, 1.0], "stress_GPa": [-1.54, 0.0, 1.56], "volume_change_per_unit_strain": 0.38, "lowest_form": {"mean_distance_from_C_to_its_3_nearest_O_Å": [1.287, 1.287, 1.288]}, "saddle": {"mean_distance_from_C_to_its_3_nearest_O_Å": [1.335, 1.336, 1.337]}, "barrier_eV": [1.42, 1.425, 1.433]}}, "run_times": ["r²SCAN relaxation and search for lower states of the perfect supercell, in the DFT code (170 atoms): 139 s on 8 vCPUs (AMD EPYC).", "r²SCAN relaxation and search for lower states, in the DFT code (171 atoms): 148 s on 8 vCPUs (AMD EPYC).", "r²SCAN relaxations and searches for lower states under strain of the perfect supercell, in the DFT code, 3 runs (170 atoms): 254 to 506 s each on 8 vCPUs (AMD EPYC).", "r²SCAN relaxations and searches for lower states under strain, in the DFT code (171 atoms): 1,146 s on 8 vCPUs (AMD EPYC).", "r²SCAN saddle search and search for lower states, in the DFT code (171 atoms): 740 s on 8 vCPUs (AMD EPYC).", "r²SCAN saddle searches and searches for lower states under strain, in the DFT code (171 atoms): 1,239 s on 8 vCPUs (AMD EPYC).", "HSE06 relaxation and search for lower states of the perfect supercell, in the DFT code (170 atoms): 29 s on one H200.", "HSE06 relaxation and search for lower states, in the DFT code (171 atoms): 34 s on one H200.", "HSE06 saddle search and search for lower states, in the DFT code (171 atoms): 76 s on one H200.", "PBEsol relaxation and search for lower states of the perfect supercell, in the DFT code (170 atoms): 99 s on 8 vCPUs (AMD EPYC).", "PBEsol relaxation and search for lower states, in the DFT code (171 atoms): 104 s on 8 vCPUs (AMD EPYC).", "PBEsol saddle search and search for lower states, in the DFT code (171 atoms): 132 s on 8 vCPUs (AMD EPYC)."]}